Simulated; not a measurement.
{"formula": "Sr2MoO4", "space_group": "I4/mmm", "property": "phonon-limited electrical resistivity", "method": {"name": "An attempt at harmonic phonons and their coupling to each spin's electrons by linear response in PBEsol, without spin–orbit coupling", "program": "dft", "known_error": "It leaves out magnons and disorder of the spins, and in our tests it gave 0.24 to 0.79 times the measured resistivities of seven magnets that are ordered at 300 K, and Fe's current a polarisation of 21%, against 77% measured in a film (arXiv:2412.20531)."}, "notes": ["It's in PBEsol since the DFT code's linear response in r²SCAN doesn't take magnets.", "The remaining notes are on the crystal's structure and ground state.", "Without a U, r²SCAN can turn an insulating oxide or halide with moments into a metal.", "r²SCAN can give a metal moments that are too large, or that the real one lacks, and can choose the wrong order."], "caution": "The crystal's structure or ground state is in some doubt; see the notes after the results.", "structure": {"cell": {"a": 3.934, "c": 12.818}, "sites": [["Sr", "4e", 0, 0, 0.352], ["Mo", "2a", 0, 0, 0], ["O", "4c", 0, 0.5, 0], ["O", "4e", 0, 0, 0.1629]], "relaxed_in": "r²SCAN", "starting_structure": "a calculated one from the Materials Project"}, "values": {"resistivity_300K_microohm_cm": null}, "ground_state": {"method": "r²SCAN", "program": "dft", "energy_above_hull_meV_per_atom": 0, "magnetic_order": "antiferromagnetic"}, "notes_on_the_results": {"notes": ["No value is given. PBEsol loses its moments, so the response would be of another state than the ground state's. Either state may be the real one.", "The remaining notes are on the crystal's structure and ground state.", "In its magnetic order, a distortion strains the crystal by up to 1.1%, which is averaged out in the structure that is given."]}, "run_times": {"this_property": ["PBEsol single point (14 atoms, 60 k-points, spin-polarised): 8 s on 4 vCPUs (AMD EPYC).", "PBEsol single point, 2 runs (14 atoms, 540 k-points): 8 s and 14 s (spin-polarised) on 16 vCPUs (AMD EPYC).", "PBEsol relaxation (14 atoms, 225 k-points, 7 steps): 11 s on 16 vCPUs (AMD EPYC).", "Together these used 9.3 vCPU-minutes."]}}